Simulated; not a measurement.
{"formula": "Ti8GaC4", "space_group": "I4/m", "property": "surface energy and work function", "of": {"face": "(0 0 1)", "termination": "Ti8GaC4, with Ti8GaC4 at 1.55 Å beneath it as cut"}, "method": {"name": "r²SCAN on a slab", "program": "dft", "known_error": "In our r²SCAN tests, work functions were 0.2 eV too low on average and up to 0.7 (37 faces of 16 crystals), and five elements' mean surface energies within 21% of measurement; compounds' are untested."}, "notes": ["The surface stress is rough: in our test on one face of a metal, it went from 0.8 to 1.9 N/m with the mesh and the thickness.", "The cut breaks 39.5 Ti–Ti (2.89 to 3.11 Å), 14.4 Ti–C (2.11 Å), 7.2 Ti–Ga (2.95 Å) and 1.8 Ga–Ga (3.11 Å) bonds per nm², for the two new faces together.", "The slab is bare and stoichiometric. A learned potential (PET-OMat) chose its cut and starting positions, from which r²SCAN relaxed it. A reconstruction may have been missed, and no other thickness was tried."], "structure": {"cell": {"a": 10.552, "c": 3.111}, "sites": [["Ti", "8h", 0.0422, 0.3426, 0], ["Ti", "8h", 0.3128, 0.3529, 0], ["Ga", "2a", 0, 0, 0], ["C", "8h", 0.1547, 0.6774, 0]], "relaxed_in": "r²SCAN", "starting_structure": "a calculated one from the Alexandria database", "slab": {"atoms": 91, "thickness_A": 10.9, "surface_cell": {"a": 10.55, "b": 10.55, "gamma": 90.0}}}, "values": {"surface_energy_J_per_m2": 2.83, "work_function_eV": 3.26, "tensile_surface_stress_averaged_over_directions_N_per_m": 0.9, "outer_atoms_move_out_from_slab_middle_A": {"Ti": {"least": -0.19, "greatest": -0.06}, "C": -0.04, "Ga": -0.45}}, "ground_state": {"method": "r²SCAN", "program": "dft", "energy_above_hull_meV_per_atom": 54, "magnetic_order": "none"}, "run_times": {"this_property": ["The learned potential PET-OMat, first guess at the structure, which DFT may not use (13 atoms): 8 s on 4 vCPUs (Intel Xeon).", "The learned potential PET-OMat, screening and relaxations of candidate slabs, 3 runs (at most 112 atoms): from 45 s (1 face) to 7.0 min (14 faces) on 16 vCPUs, summing to 8.7 min.", "r²SCAN relaxation in a fixed cell (52 atoms, 36 k-points, cell with vacuum, 8 steps): 7 s on one H100 GPU.", "r²SCAN single point, 2 runs: 5 s (26 atoms, 648 k-points) and 6 s (52 atoms, 72 k-points, cell with vacuum) on one H100 GPU.", "r²SCAN single point (13 atoms, 1,440 k-points): 2.2 min on 4 vCPUs (Intel Xeon 6975P-C).", "r²SCAN relaxation in a fixed cell, 3 runs (cell with vacuum): from 66 s (26 atoms, 60 k-points, 6 steps) to 82 s (91 atoms, 16 k-points, 7 steps) on 16 vCPUs (AMD EPYC), summing to 3.8 min.", "r²SCAN single point, 5 runs: from 41 s (13 atoms, 1,296 k-points) to 91 s (52 atoms, 72 k-points, cell with vacuum) on 16 vCPUs (AMD EPYC), summing to 6.0 min.", "Together these used 5.1 vCPU-hours and 18 s of an H100.", "These runs were for 4 cuts of its faces together."]}}